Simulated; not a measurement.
{"formula": "Hf3NiGe3", "space_group": "C2/m", "property": "electric field gradients and quadrupole couplings", "method": {"name": "r²SCAN", "program": "our DFT code", "known_error": "In our tests on 74 crystals, 83 quadrupole couplings of various elements lay typically 10% from the measured ones, and within 25% four times in five, though small ones can be far off."}, "notes": ["The gradients are for atoms at rest. Vzz is the tensor's principal value of largest size. A coupling is the size of eQVzz/h, for the isotope's tabulated quadrupole moment Q (Stone, IAEA, INDC(NDS)-0833, 2021). A site's number counts its element's sites in the structure's order.", "Spin–orbit coupling is left out, which can move the gradients at and beside Hf. In our tests it moved some heavy elements' by next to nothing, and Bi's in Bi₂Se₃ by over half.", "The gradient at Ni is less sure than the known error says. In our repeats of gradients over 0.3 × 10²¹ V/m² that passed our other checks, our DFT code's and VASP's sizes differed by over a quarter at 17 of 48 sites of Ni and 12 of 44 of Ir, against 4% of all others."], "caution": "Some of these results are doubtful; see the notes after them.", "values": {"sites": {"Hf1": {"Vzz_1e21_V_per_m2": -6.4, "asymmetry": 0.21, "isotope": "177Hf", "quadrupole_coupling_size_MHz": 521, "highest_NQR_line_MHz": 111}, "Hf2": {"Vzz_1e21_V_per_m2": 5.49, "asymmetry": 0.47, "isotope": "177Hf", "quadrupole_coupling_size_MHz": 448, "highest_NQR_line_MHz": 93.8}, "Hf3": {"Vzz_1e21_V_per_m2": -4.58, "asymmetry": 0.79, "isotope": "177Hf", "quadrupole_coupling_size_MHz": 373, "highest_NQR_line_MHz": 74.6}, "Ni": {"Vzz_1e21_V_per_m2": 1.75, "asymmetry": 0.84, "isotope": "61Ni", "quadrupole_coupling_size_MHz": 6.85, "highest_NQR_line_MHz": 3.8}, "Ge1": {"Vzz_1e21_V_per_m2": 11.4, "asymmetry": 0.19, "Vzz_axis": "along a", "isotope": "73Ge", "quadrupole_coupling_size_MHz": 53.9, "highest_NQR_line_MHz": 8.95}, "Ge2": {"Vzz_1e21_V_per_m2": -6.18, "asymmetry": 0.57, "Vzz_axis": "along b", "isotope": "73Ge", "quadrupole_coupling_size_MHz": 29.3, "highest_NQR_line_MHz": 4.75}, "Ge3": {"Vzz_1e21_V_per_m2": 8.16, "asymmetry": 0.12, "Vzz_axis": "towards a neighbouring Ge", "isotope": "73Ge", "quadrupole_coupling_size_MHz": 38.7, "highest_NQR_line_MHz": 6.44}}}, "structure": {"cell": {"a": 9.875, "b": 3.869, "c": 13.123, "beta": 109.75}, "sites": [["Hf", "4i", 0.019, 0, 0.3788], ["Hf", "4i", 0.1028, 0, 0.9195], ["Hf", "4i", 0.2429, 0, 0.2295], ["Ni", "4i", 0.2645, 0, 0.6115], ["Ge", "4i", 0.3573, 0, 0.4591], ["Ge", "4i", 0.3756, 0, 0.9247], ["Ge", "4i", 0.4777, 0, 0.7648]], "relaxed_in": "r²SCAN", "starting_structure": "a calculated one from the Alexandria database"}, "ground_state": {"method": "r²SCAN", "program": "our DFT code", "energy_above_hull_meV_per_atom": 17, "magnetic_order": "none"}, "notes_on_the_results": {"notes": ["By Löwdin's projections, Ge1's p orbital along the axis of Vzz holds 0.93 electrons, and the two across it 1.12 each on average; Ge2's p orbital along the axis of Vzz holds 1.11 electrons, and the two across it 0.97 each on average; Ge3's p orbital along the axis of Vzz holds 0.94 electrons, and the two across it 1.10 each on average. These counts move charge from anions to cations, so they compare only between sites with like neighbours, and to about 0.03 electron. In our tests an imbalance of under 0.2 electron followed the gradient poorly.", "At Hf1, Hf2, Hf3 and Ni, a coarser mesh of k-points may change the gradient by up to a quarter, or by 0.04 × 10²¹ V/m² where it is small.", "Where the asymmetry is near 1, Vzz's sign and axis say little."]}, "run_times": {"this_property": ["Our DFT code, r²SCAN single point with electric field gradients, 2 runs (14 atoms): 26 s (432 k-points) and 48 s (864 k-points) on 16 vCPUs (AMD EPYC).", "Our DFT code, r²SCAN single point (14 atoms, 432 k-points): 36 s on 16 vCPUs (AMD EPYC).", "Together these used 29 vCPU-minutes."]}}